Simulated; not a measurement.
{"formula": "Sc2CrAl3", "space_group": "P6_3/mmc", "property": "optical response and colour of a metal", "method": {"name": "r²SCAN", "program": "dft", "known_error": "In our tests on 21 metals, its reflectance near 633 nm missed the measured one by 4 percentage points in the median, but by 19 to 28 in copper, TiN and AuAl₂, and in an earlier test by 38 in VN."}, "notes": ["The spectrum is that of independent particles, without local fields or spin–orbit coupling. The free electrons' damping isn't calculated, but taken as 0.1 eV. The transitions between bands are smeared by 0.1 eV, and their lifetimes, which would smooth peaks and dips, are left out.", "A reflectance is a flat surface's at normal incidence, and the colour is that of its mirror reflection in daylight. They and ε are means over polarisations. The film is free-standing and has that mean ε, and the sunlight is AM1.5G. The sphere is far smaller than the wavelength, and a value for a range is a mean over photon energy.", "These are the figures of the magnetic order that is given, and can change much with that order. The plasma energy and colour can be far off if the moments are false.", "The lowest plasmon is taken as the first energy at which ε₁ rises through zero with an ε₂ under 2, or under 5 if that zero is sharp. The strongest peak of energy loss can lie far higher. Over 8 eV ε₁ often grazes zero, so the plasmon can be many eV wide, and another zero could have counted. Its energy hasn't been tested against measurement.", "The remaining notes are on the crystal's structure and ground state.", "r²SCAN can give a metal moments that are too large, or that the real one lacks, and can choose the wrong order."], "structure": {"cell": {"a": 5.391, "c": 8.559}, "sites": [["Sc", "4f", "1/3", "2/3", 0.0582], ["Cr", "2a", 0, 0, 0], ["Al", "6h", 0.832, 0.664, 0.25]], "relaxed_in": "r²SCAN", "starting_structure": "a calculated one from the Alexandria database"}, "values": {"unscreened_plasma_energy_of_free_electrons_eV": 2.43, "least_unscreened_plasma_energy_over_polarisations_eV": 2.25, "polarisation_of_plasmon_and_onset": "across c", "lowest_plasmon_eV": 15.3, "interband_onset_eV": null, "reflectance_percent": {"450 nm": 52, "550 nm": 54, "633 nm": 56, "650 nm": 57}, "permittivity_at_633_nm": {"ε1": -0.47, "ε2": 22}, "interband_ε2": {"0.5 eV": 21, "0.75 eV": 37, "1 eV": 42, "1.25 eV": 36, "1.5 eV": 30, "2 eV": 22, "3 eV": 12, "5 eV": 10}, "plasmonic_quality_−ε1/ε2_at_633_nm": 0.02, "colour_CIELAB": {"L*": 79, "a*": 0, "b*": 3, "C*": 3}, "sunlight_absorbed_by_an_opaque_piece_percent": 43, "daylight_through_a_10_nm_film_percent": 23, "width_of_hyperbolic_range_eV": 0.0, "absorption_of_a_small_sphere_in_water_um2_per_um3": {"400 to 700 nm": 16, "700 to 1350 nm": 4.0}, "mean_interband_ε2_from_800_to_2500_nm": 35}, "ground_state": {"method": "r²SCAN", "program": "dft", "energy_above_hull_meV_per_atom": 0, "magnetic_order": "ferromagnetic"}, "notes_on_the_results": {"notes": ["The free electrons' plasma energy is 2.43 eV (2.5 across c and 2.2 along c). The plasmon is given for light polarised across c, where the crystal conducts best. That polarisation's ε₁ first rises through zero at 0.37 eV, but with an ε₂ of 32 that is too damped to count as a plasmon. The lowest zero that is sharp, or has little loss, is the plasmon at 15.30 eV.", "Up to 8 eV, the mean ε₂ of the transitions between bands has local peaks of 43 at 0.9 eV and 11 at 5.2 eV. For light polarised across c, the ε₂ of the transitions between bands is already over 1 at 0.3 eV, the lowest energy that is looked at, so no onset is given. A clear window, in which it stays under 1 just above the plasmon, is looked for only where the plasmon lies under 5 eV.", "At 633 nm, by axis, ε is −1.8 + 19i across c and 2.2 + 27i along c. Depending on the polarisation, it reflects 55% across c and 57% along c, a contrast of 2 points.", "Between 0.5 and 5 eV, a small sphere of it in water absorbs with its most prominent peak at 4.24 eV, where its cross-section for each volume is 48 μm² per μm³ and ε is −0.70 + 7.7i for the polarisation that absorbs most. The sphere's plasmon needs ε₁ near −3.5 and a small ε₂.", "From 1.36 eV to 2.02 eV, ε₁ is negative for one polarisation and positive for another, and that is the widest of several such stretches. But to count as hyperbolic it has to be larger in size than ε₂ in both, and no such range is 0.05 eV wide. Within that stretch it comes nearest at 1.83 eV, where ε is −3.9 + 23i across c and 4.7 + 28i along c."]}, "run_times": {"this_property": ["r²SCAN single point with independent-particle optics (12 atoms, 486 k-points, 144 bands, k·p interpolation between the k-points, spin-polarised): 56 s on 16 vCPUs (AMD EPYC)."]}}